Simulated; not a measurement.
{"formula": "YMg2MnH8", "space_group": "P-3m1", "property": "refractive index and optical absorption", "method": {"name": "r²SCAN by independent particles, moved to HSE06's gap, without excitons, local fields, phonons or spin–orbit coupling", "program": "dft", "known_error": "In our tests on 54 crystals with direct gaps over 1.2 eV, it missed the refractive index measured below the gap by 3% on average, while Abbe numbers were about a quarter too high, and absorption near the edge was often only half the measured."}, "notes": ["The onsets share the error of HSE06's gap. In our tests on eight compounds of Cr, Fe, Co or Ni without moments, HSE06's gap was always wider than the measured one, by 0.5 to 2.3 eV, about as much as it lay above plain r²SCAN's.", "The remaining notes are on the crystal's structure and ground state.", "The gap in r²SCAN is typically 20 to 30% too narrow, by our tests."], "structure": {"cell": {"a": 4.477, "c": 5.85}, "sites": [["Y", "1a", 0, 0, 0], ["Mg", "2d", "1/3", "2/3", 0.3795], ["Mn", "1b", 0, 0, 0.5], ["H", "2d", "1/3", "2/3", 0.044], ["H", "6i", 0.1647, 0.8353, 0.6675]], "relaxed_in": "r²SCAN", "starting_structure": "a calculated one from the Alexandria database"}, "values": {"refractive_index_at_long_wavelengths": 2.35, "electronic_permittivity": 5.54, "refractive_index_at_589_nm": 2.51, "refractive_index_at_589_nm_by_polarisation": {"across c": 2.43, "along c": 2.64}, "birefringence_at_long_wavelengths": 0.168, "birefringence_at_589_nm": 0.21, "abbe_number": null, "onset_of_direct_absorption_at_1_per_μm_eV": 2.83, "onset_above_band_gap_eV": 0.63, "onset_of_direct_absorption_at_10_per_μm_eV": 3.35, "direct_absorption_at_589_nm_per_μm": 0, "efficiency_of_an_ideal_solar_cell_0.5_μm_thick_by_direct_absorption_percent": 5.5}, "ground_state": {"method": "r²SCAN", "program": "dft", "energy_above_hull_meV_per_atom": 17, "magnetic_order": "none"}, "notes_on_the_results": {"notes": ["Every transition is moved up by 1.01 eV, which makes the least direct gap 2.71 eV, as in HSE06. The band gap in HSE06 is 2.20 eV, and without phonons nothing is absorbed between the two.", "The transition across r²SCAN's least direct gap, at A, is weak: its Kane energy 2|p|²/m is 0.28 eV, as a mean over polarisations (0.42 across c and 0.00 along c). That is summed over the 2 transitions within about 0.03 eV of the lowest. The first transition at that point whose mean Kane energy is 1 eV or more lies 1.33 eV higher.", "The polarisations' onsets lie close together: their spread, from where one reaches 1 per μm to where all do, is 0.02 eV.", "Up to 10 eV, the mean ε₂, smoothed by 0.1 eV, has peaks of 5.3 at 4.1 eV and 7.7 at 6.8 eV.", "The mean index rises by 0.1561 from 656 to 486 nm, for an Abbe number of 9.6, which doesn't count, since the crystal absorbs at or near those wavelengths.", "Sunlight (AM1.5G) offers 10.6 mA/cm² above the band gap of 2.20 eV, of which a film 500 nm thick on a mirror, with no reflection at its front, absorbs 3.2 by direct transitions. With only the radiative loss of a perfect absorber with that gap, a film's efficiency would be 5.5%. With so indirect a gap a real film also absorbs with a phonon's help, as silicon does, and could be far more efficient."]}, "run_times": {"this_property": ["HSE06 single point with band energies (12 atoms, 144 k-points, bands at 1 k-point): 20 s on 16 vCPUs (Intel Xeon).", "r²SCAN single point with independent-particle optics (12 atoms, 240 k-points, 65 bands, k·p interpolation between the k-points): 55 s on 4 vCPUs (Intel Xeon).", "r²SCAN single point with independent-particle optics (12 atoms, 240 k-points, 1 k-point for the optics, 26 empty bands): 9 s on 4 vCPUs (Intel Xeon).", "Together these used 9.6 vCPU-minutes."]}}